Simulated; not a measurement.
{"formula": "K2BeSnS4", "space_group": "I-4", "property": "electric field gradients and quadrupole couplings", "method": {"name": "r²SCAN+rVV10", "program": "dft", "known_error": "In our tests on 74 crystals, 83 quadrupole couplings of various elements lay typically 10% from the measured ones, and within 25% four times in five, though small ones can be far off."}, "notes": ["The gradients are for atoms at rest. Vzz is the tensor's principal value of largest size. A coupling is the size of eQVzz/h, for the isotope's tabulated quadrupole moment Q (Stone, IAEA, INDC(NDS)-0833, 2021). A site's number counts its element's sites in the structure's order.", "Spin–orbit coupling is left out, which can move the gradients at and beside Sn. In our tests it moved some heavy elements' by next to nothing, and Bi's in Bi₂Se₃ by over half.", "The remaining notes are on the crystal's structure and ground state.", "The gap in r²SCAN+rVV10 is typically 20 to 30% too narrow, by our tests."], "structure": {"cell": {"a": 6.884, "c": 8.227}, "sites": [["K", "2a", 0, 0, 0], ["K", "2c", 0, 0.5, 0.25], ["Be", "2b", 0, 0, 0.5], ["Sn", "2d", 0, 0.5, 0.75], ["S", "8g", 0.1538, 0.2351, 0.6081]], "relaxed_in": "r²SCAN+rVV10", "starting_structure": "a calculated one from the Alexandria database"}, "values": {"sites": {"K1": {"Vzz_1e21_V_per_m2": 1.85, "asymmetry": 0.0, "Vzz_axis": "along c", "isotope": "39K", "quadrupole_coupling_size_MHz": 2.7, "highest_NQR_line_MHz": 1.35}, "K2": {"Vzz_1e21_V_per_m2": 1.58, "asymmetry": 0.0, "Vzz_axis": "along c", "isotope": "39K", "quadrupole_coupling_size_MHz": 2.3, "highest_NQR_line_MHz": 1.15}, "Be": {"Vzz_1e21_V_per_m2": 0.29, "asymmetry": 0.0, "isotope": "9Be", "quadrupole_coupling_size_MHz": 0.368, "highest_NQR_line_MHz": 0.184}, "Sn": {"Vzz_1e21_V_per_m2": 6.51, "asymmetry": 0.0}, "S": {"Vzz_1e21_V_per_m2": 13.6, "asymmetry": 0.21, "isotope": "33S", "quadrupole_coupling_size_MHz": 22.9, "highest_NQR_line_MHz": 11.5}}}, "ground_state": {"method": "r²SCAN+rVV10", "program": "dft", "energy_above_hull_meV_per_atom": 28, "magnetic_order": "none"}, "run_times": {"this_property": ["r²SCAN+rVV10 single point with electric field gradients (8 atoms, 192 k-points): 17 s on 4 vCPUs (Intel Xeon)."]}}